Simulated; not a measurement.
{"formula": "Hf2V3Mo", "space_group": "R-3m", "property": "magnetic moments under pressure", "method": {"name": "r²SCAN, from cells of slightly less and more volume with the shape and atoms relaxed, at 0 K", "program": "dft", "known_error": "In our tests of r²SCAN on three strongly magnetic metals, the net moment's fall with pressure was within 12% of the measured one in two of them, but three times too small in YFe₂, and in 29 crystals whose d ln m/d ln V was 1 or more, another meta-GGA found no magnetic order in half, and typically differed by a factor of two in the rest."}, "notes": ["The values leave out spin–orbit coupling."], "caution": "The crystal's structure or ground state is in some doubt; see the notes after the results.", "values": {"log_moment_slope_with_log_volume": 20.5, "hydrostatic_bulk_modulus_GPa": 154}, "structure": {"cell": {"a": 5.308, "c": 12.231}, "sites": [["Hf", "6c", 0, 0, 0.3743], ["V", "9d", 0.5, 0, 0.5], ["Mo", "3a", 0, 0, 0]], "relaxed_in": "r²SCAN", "starting_structure": "a calculated one from the Alexandria database"}, "ground_state": {"method": "r²SCAN", "program": "dft", "energy_above_hull_meV_per_atom": 0, "magnetic_order": "ferrimagnetic", "kind_of_order_is_decided_in_this_method": false}, "notes_on_the_results": {"notes": ["With 2% less and more volume (steps of 0.02 in ln V), and the shape and atoms relaxed, in the same magnetic order, the pressure changes by +3.27 and −2.90 GPa, which is a bulk modulus of 154 GPa. Each 1% of volume changes a by 0.34% and c by 0.32%.", "The integral of the spin density's size, which is 0.25 μB per atom, changes by −40.25% when squeezed and by +41.81% when stretched, so d ln m/d ln V is 20.52. The net moment changes by −0.050 and +0.066 μB per formula unit.", "The remaining notes are on the crystal's structure and ground state.", "The magnetic order is undecided, since the lowest states are too close to rank with confidence. DFT often gives a metal weak moments that the real one lacks, so this one's may not be real."]}, "run_times": {"this_property": ["r²SCAN relaxation in a fixed cell, 11 runs (6 atoms, 900 k-points, spin-polarised): from 38 s (2 steps) to 1.8 min (3 steps) on 16 vCPUs (Intel Xeon), summing to 11 min."]}}